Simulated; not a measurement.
{"formula": "LuOs2Al10", "space_group": "Cmcm", "property": "Mössbauer parameters", "of": {"nucleus": "189Os"}, "method": {"name": "r²SCAN", "program": "dft", "known_error": "These runs use's own PAW data, which differ from the ground state's."}, "notes": ["The parameters are for atoms at rest. Velocities are for the γ ray of 36.2 keV. The coupling is eQVzz, for the ground level's tabulated quadrupole moment Q of +860 mb (Stone, IAEA, INDC(NDS)-0833, 2021).", "The isomer shift is against a source of ¹⁸⁹Ir, from the density at the nucleus by a straight line that is fitted to the measured shifts of 5 sites. So few sites, none of them in an alloy, make the known error itself unsure, and three of them are complex ions, which we calculated in salts of our own choice. We haven't compared this nucleus's calculated couplings with measured ones.", "Spin–orbit coupling is left out, which can move the gradients at and beside Lu and Os. In our tests it moved some heavy elements' by next to nothing, and Bi's in Bi₂Se₃ by over half."], "structure": {"cell": {"a": 9.037, "b": 10.16, "c": 9.056}, "sites": [["Lu", "4c", 0, 0.1303, 0.25], ["Os", "8d", 0.25, 0.25, 0], ["Al", "8e", 0.2238, 0, 0], ["Al", "8f", 0, 0.1551, 0.6003], ["Al", "8f", 0, 0.3764, 0.0483], ["Al", "8g", 0.1509, 0.6316, 0.25], ["Al", "8g", 0.2205, 0.3653, 0.25]], "relaxed_in": "r²SCAN", "starting_structure": "a measured one from the Crystallography Open Database"}, "values": {"sites": {"Os": {"isomer_shift_mm_per_s": 0.1, "quadrupole_coupling_mm_per_s": -3.54, "Vzz_1e21_V_per_m2": -4.97, "asymmetry": 0.7, "Vzz_axis": "at 80° to its shortest bond (to Al)"}}}, "ground_state": {"method": "r²SCAN", "program": "dft", "energy_above_hull_meV_per_atom": 0, "magnetic_order": "none"}, "notes_on_the_results": {"notes": ["By Löwdin's projections in the DFT code, Os's d orbitals hold 7.40 electrons, and dxy + dx²−y² − (dxz + dyz)/2 − dz² is +0.02, with z along the axis of Vzz. These counts move charge from anions to cations, so they compare only between sites with like neighbours, and to about 0.03 electron. A positive imbalance makes Vzz more positive, but uneven p orbitals, which aren't counted, often outweigh it."]}, "run_times": {"this_property": ["r²SCAN single point with electric field gradients (26 atoms, 256 k-points): 1.8 min on 4 vCPUs (Intel Xeon).", "r²SCAN single point with electric field gradients on a coarser k-mesh as a check (26 atoms, 128 k-points): 79 s on 4 vCPUs (Intel Xeon).", "r²SCAN single point (26 atoms, 240 k-points): 29 s on 16 vCPUs (AMD EPYC).", "Together these used 20 vCPU-minutes."]}}